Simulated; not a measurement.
{"formula": "Sr2AgAu", "space_group": "Pmc2_1", "property": "electric field gradients and quadrupole couplings", "method": {"name": "r²SCAN", "program": "dft", "known_error": "These runs use's own PAW data, which differ from the ground state's."}, "notes": ["The gradients are for atoms at rest. Vzz is the tensor's principal value of largest size. A coupling is the size of eQVzz/h, for the isotope's tabulated quadrupole moment Q (Stone, IAEA, INDC(NDS)-0833, 2021). A site's number counts its element's sites in the structure's order.", "Spin–orbit coupling is left out, which can move the gradients at and beside Au. In our tests it moved some heavy elements' by next to nothing, and Bi's in Bi₂Se₃ by over half."], "caution": "Some of these results are doubtful; see the notes after them.", "structure": {"cell": {"a": 4.732, "b": 6.273, "c": 8.176}, "sites": [["Sr", "2a", 0, 0.1128, 0], ["Sr", "2b", 0.5, 0.377, 0.3622], ["Ag", "2a", 0, 0.377, 0.6479], ["Au", "2b", 0.5, 0.1249, 0.7185]], "relaxed_in": "r²SCAN", "starting_structure": "a calculated one from the Open Quantum Materials Database"}, "values": {"sites": {"Sr1": {"Vzz_1e21_V_per_m2": 3.4, "asymmetry": 0.77, "isotope": "87Sr", "quadrupole_coupling_size_MHz": 25.1, "highest_NQR_line_MHz": 3.97}, "Sr2": {"Vzz_1e21_V_per_m2": -3.11, "asymmetry": 0.52, "isotope": "87Sr", "quadrupole_coupling_size_MHz": 23.0, "highest_NQR_line_MHz": 3.74}, "Ag": {"Vzz_1e21_V_per_m2": 5.66, "asymmetry": 0.81}, "Au": {"Vzz_1e21_V_per_m2": 13.2, "asymmetry": 0.58, "Vzz_axis": "at 88° to its shortest bond (to Ag)", "isotope": "197Au", "quadrupole_coupling_size_MHz": 174, "highest_NQR_line_MHz": 91.9}}}, "ground_state": {"method": "r²SCAN", "program": "dft", "energy_above_hull_meV_per_atom": 0, "magnetic_order": "none"}, "notes_on_the_results": {"notes": ["By Löwdin's projections in the DFT code, Au's d orbitals hold 9.72 electrons, and dxy + dx²−y² − (dxz + dyz)/2 − dz² is 0.00, with z along the axis of Vzz. These counts move charge from anions to cations, so they compare only between sites with like neighbours, and to about 0.03 electron. A positive imbalance makes Vzz more positive, but uneven p orbitals, which aren't counted, often outweigh it.", "The gradient at Au is less sure than the known error says. Those of linear gold(I) were 11 to 38% too small, and those of square-planar gold(III) up to 1.9 mm/s off, most of all where the measured one is near zero.", "At Sr1, Sr2 and Ag, a coarser mesh of k-points may change the gradient by up to a quarter, or by 0.04 × 10²¹ V/m² where it is small.", "Where the asymmetry is near 1, Vzz's sign and axis say little."]}, "run_times": {"this_property": ["r²SCAN single point with electric field gradients (8 atoms, 1,512 k-points): 3.1 min on 4 vCPUs (Intel Xeon).", "r²SCAN single point with electric field gradients on a coarser k-mesh as a check (8 atoms, 720 k-points): 2.4 min on 4 vCPUs (Intel Xeon).", "r²SCAN single point (8 atoms, 336 k-points): 46 s on 4 vCPUs (AMD EPYC).", "Together these used 25 vCPU-minutes."]}}